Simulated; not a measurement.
{"formula": "ScPd2Pb", "space_group": "Fm-3m", "property": "plasma frequency and Fermi velocity", "method": {"name": "r²SCAN", "program": "The DFT code and BoltzTraP2 26.3.1", "known_error": "In our tests on 28 metals, its plasma frequencies missed the measured ones by 13% in the median and were mostly too high, most of all in the magnets Fe and FeSn, at 1.7 and 2.6 times the measured."}, "notes": ["BoltzTraP2 interpolated the bands from 256 irreducible k-points. The sums over the Fermi surface are at 300 K, without spin–orbit coupling. The plasma frequency is Drude's, unscreened. All electrons are taken to have one mean free path λ, which isn't calculated. Correlations that make electrons heavier are left out."], "values": {"plasma_frequency_eV": 4.94, "rms_fermi_velocity_1e5_m_per_s": 6.21, "resistivity_times_mean_free_path_1e-16_ohm_m2": 13.1}, "structure": {"cell": {"a": 6.638}, "sites": [["Sc", "4a", 0, 0, 0], ["Pd", "8c", 0.25, 0.25, 0.25], ["Pb", "4b", 0.5, 0.5, 0.5]], "relaxed_in": "r²SCAN", "starting_structure": "a calculated one from the Materials Cloud three-dimensional crystals database, as copied in the data set Massive Atomic Diversity"}, "ground_state": {"method": "r²SCAN", "program": "dft", "energy_above_hull_meV_per_atom": 9, "magnetic_order": "none"}, "run_times": {"this_property": ["r²SCAN single point with band energies, 5 runs (4 atoms, 9×9×9 k-mesh): from 6 s (bands at 45 k-points) to 14 s (bands at 320 k-points) on 4 vCPUs (AMD EPYC), summing to 43 s.", "BoltzTraP2, band interpolation and Boltzmann transport, 3 runs (4 atoms, 4 bands): from 9 s (256 irreducible k-points) to 10 s (104 irreducible k-points) on 4 vCPUs (Intel Xeon), summing to 29 s.", "Together these used 4.8 vCPU-minutes."]}}